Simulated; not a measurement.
{"formula": "KCdPuBr6", "space_group": "P-31c", "property": "effective masses", "method": {"name": "r²SCAN+rVV10 without spin–orbit coupling or phonons, as the bare bands' conductivity masses, averaged over each edge's carriers at 300 K", "program": "The DFT code and BoltzTraP2 26.3.1"}, "notes": ["A carrier's mass is the harmonic mean over directions.", "The distance to the next band is the least at one k-point, among the states within 0.1 eV of the edge.", "The masses are averaged over magnetic domains.", "A density-of-states mass is that of one band with both spins which would hold as many carriers.", "The moments are held in their order, which a real crystal may have lost at 300 K. Another order, even of nearly the same energy, can halve or double a heavy mass.", "Values are capped at 50 mₑ. A heavier mass is only rough, and the interpolation's noise can make it far too light.", "In reality an actinide's 5f bands are much changed by spin–orbit coupling and by correlation, which are left out, so the figures for any edge that is made of them are only a rough guide.", "The remaining notes are on the crystal's structure and ground state.", "A partly filled 5f shell has several states in r²SCAN, and a calculation can end in one that is up to 0.1 eV per atom above the lowest, with another gap and another ranking of the magnetic orders.", "r²SCAN puts the filled 5f levels of plutonium too high and the empty ones too low, so the real gap may be much wider than r²SCAN's, as it was by 1.5 to 2 eV in our tests of three dioxides.", "With spin–orbit coupling a gap in r²SCAN+rVV10 is usually too narrow, so it needn't be nearer the real one than the gap without.", "r²SCAN+rVV10 can choose the wrong magnetic order, or give one to a crystal that really has none."], "caution": "Some of these results are doubtful; see the notes after them.", "structure": {"cell": {"a": 7.291, "c": 13.714}, "sites": [["K", "2b", 0, 0, 0], ["Cd", "2c", "1/3", "2/3", 0.25], ["Pu", "2d", "2/3", "1/3", 0.25], ["Br", "12i", 0.0105, 0.3716, 0.1318]], "relaxed_in": "r²SCAN+rVV10", "starting_structure": "a calculated one from the Alexandria database"}, "values": {"electron_mass_mₑ": "over 50", "electron_masses_by_direction_mₑ": {"in the ab plane": 48, "along c": "over 50"}, "electron_density_of_states_mass_mₑ": 13, "effective_density_of_conduction_states_at_300_K_per_cm3": 1.2e+21, "conduction_bottom_at": "M", "distance_to_the_next_conduction_band_of_its_spin_eV": 0.0, "distance_to_the_conduction_bottom_of_the_other_spin_eV": 1.37, "hole_mass_mₑ": "over 50", "hole_masses_by_direction_mₑ": {"in the ab plane": "over 50", "along c": "over 50"}, "hole_density_of_states_mass_mₑ": 23, "effective_density_of_valence_states_at_300_K_per_cm3": 2.7e+21, "valence_top_at": "L", "distance_to_the_next_valence_band_of_its_spin_eV": 0.0, "distance_to_the_valence_top_of_the_other_spin_eV": 1.73}, "ground_state": {"method": "r²SCAN+rVV10", "program": "dft", "energy_above_hull_meV_per_atom": 49, "magnetic_order": "ferromagnetic", "kind_of_order_is_decided_in_this_method": false}, "notes_on_the_results": {"notes": ["Electrons, whose edge lies at M: 48.5 mₑ in the ab plane and 370 along c, with a harmonic mean of 68. Their density-of-states mass, that of one band with both spins which would hold as many carriers as all their valleys do, is 13.2 mₑ. At the edge's own wavevector, the next band of its spin lies 0.01 eV higher. Among the states within 0.1 eV of the edge, that vertical distance falls to zero. The other spin's edge lies about 1.37 eV higher.", "The valence band comes within 0.02 eV of its top at M too.", "Holes, whose edge lies at L: 2300 mₑ in the ab plane and 3600 along c, with a harmonic mean of 2600. Their band comes within 0.02 eV of that edge at M, where the gap counts as direct. Their density-of-states mass, that of one band with both spins which would hold as many carriers as all their valleys do, is 22.6 mₑ. Two bands of one spin meet at the edge, to within 5 meV. The other spin's edge lies about 1.73 eV lower.", "HSE06 puts the valence top at Γ, so the holes' masses may differ from these.", "The gap of these bands, 1.09 eV, is well under HSE06's, 3.45, so their edges may be other states than the real ones, or have other shapes.", "A check of the slopes at some points suggests that the interpolation makes the holes about 10% too heavy.", "The remaining notes are on the crystal's structure and ground state.", "The ground state's moments on plutonium are the spins alone, without the orbital moments that spin–orbit coupling brings. The real moments on plutonium, and their order, may be quite different, or they may vanish.", "The magnetic order is undecided, since the lowest states are too close to rank with confidence. The spins lie 7.3 Å or more apart and hardly couple, so they would be paramagnetic at all but the lowest temperatures.", "A distortion to a lower symmetry strains the crystal by up to 0.3% and shifts atoms by up to 0.02 Å, which is averaged out in the structure that is given."], "on_the_method": {"known_error": "We have no test on magnets or on bands as narrow as its electrons' and holes', whose masses depend strongly on the functional, and whose real carriers often hop as small polarons."}}, "run_times": {"this_property": ["r²SCAN+rVV10 single point with band energies, 4 runs (18 atoms, 60 k-points, spin-polarised): from 2.5 min (bands at 32 k-points) to 7.2 min (bands at 320 k-points) on 16 vCPUs (Intel Xeon), summing to 18 min.", "BoltzTraP2, band interpolation and Boltzmann transport (18 atoms, 10 bands, 37 irreducible k-points): 3 s on 4 vCPUs (AMD EPYC).", "Together these used 4.8 vCPU-hours."]}}